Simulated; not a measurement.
{"formula": "BaO", "space_group": "P6_3/mmc", "property": "electronic permittivity and Born charges", "method": {"name": "HSE06 perturbation theory, with the ions held, on the structure from r²SCAN+rVV10", "program": "dft", "known_error": "In our tests of HSE06 on 19 crystals without moments, the electronic permittivity was typically 2% from the measured one, and at worst 35% too low."}, "notes": ["The indices and the reflectance, at normal incidence, hold well below the gap and above the vibrations, and the polarisability is by Clausius and Mossotti's relation. A single permittivity is a mean over directions, and the single index and the reflectance follow from the mean electronic permittivity. The principal indices are listed lowest first, and the birefringence is their spread.", "Tensors have x along a and y in the plane of a and b, and a Born tensor is that of the atom at its site's listed position, with a row for each direction of the field.", "The structure's stability wasn't tested in HSE06.", "The remaining notes are on the crystal's structure and ground state.", "A crystal with this formula and space group has been made, but this one began from another, predicted structure, and needn't have the same arrangement of atoms.", "The gap in r²SCAN+rVV10 is typically 20 to 30% too narrow, by our tests."], "structure": {"cell": {"a": 4.519, "c": 5.553}, "sites": [["Ba", "2c", "1/3", "2/3", 0.25], ["O", "2d", "1/3", "2/3", 0.75]], "relaxed_in": "r²SCAN+rVV10", "starting_structure": "a calculated one from the Alexandria database"}, "values": {"electronic_permittivity": 3.23, "refractive_index": 1.8, "principal_refractive_indices": [1.795, 1.795, 1.8], "birefringence": 0.005, "reflectance_below_the_gap": 0.081, "electronic_polarisability_Å3_per_formula_unit": 4.99, "electronic_permittivity_tensor": [[3.22, 0, 0], [0, 3.22, 0], [0, 0, 3.24]], "born_charges_e": [{"site": "Ba", "mean": 2.46, "tensor": [[2.4, 0, 0], [0, 2.4, 0], [0, 0, 2.57]]}, {"site": "O", "mean": -2.46, "tensor": [[-2.4, 0, 0], [0, -2.4, 0], [0, 0, -2.57]]}]}, "measured": ["Measured on BaO (Fm-3m): electronic permittivity 3.9 (square of refractive index).", "Measured on BaO (Fm-3m): electronic permittivity 4 (298 K).", "Measured on BaO (Fm-3m): electronic permittivity 4 (square of refractive index).", "Measured on BaO (Fm-3m): refractive index 1.98 (at 589 nm, made by fusion).", "Measured on BaO (Fm-3m): refractive index 1.98 (at 589.3 nm, 293 K)."], "ground_state": {"method": "r²SCAN+rVV10", "program": "dft", "energy_above_hull_meV_per_atom": 69, "magnetic_order": "none"}, "notes_on_the_results": {"notes": ["The remaining notes are on the crystal's structure and ground state.", "The crystal lies 69 meV per atom above another structure of this formula, a measured one (COD 9008599) in space group Fm-3m."]}, "run_times": {"this_property": ["HSE06 single point (4 atoms, 4×4×4 k-mesh): 7 s on 16 vCPUs (Intel Xeon).", "HSE06 DFPT permittivity and Born charges with their ground state (4 atoms, 4×4×4 k-mesh, further k-points of its own for the field's response): 31 s on 16 vCPUs (Intel Xeon).", "Together these used 10 vCPU-minutes."]}}